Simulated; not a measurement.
{"formula": "Rb3LaBr6", "space_group": "P2_1/c", "property": "band gap", "method": {"name": "HSE06, without phonons or spin–orbit coupling, but for the values that name the coupling", "program": "dft"}, "notes": ["The change that spin–orbit coupling makes to the gap is from HSE06 made self-consistent with it.", "Coordinates of k are in the reciprocal axes of the conventional cell."], "structure": {"cell": {"a": 7.918, "b": 8.779, "c": 13.469, "beta": 122.23}, "sites": [["Rb", "2a", 0, 0, 0], ["Rb", "4e", 0.2041, 0.0892, 0.7427], ["La", "2d", 0.5, 0, 0.5], ["Br", "4e", 0.1411, 0.1704, 0.4452], ["Br", "4e", 0.2636, 0.7163, 0.4212], ["Br", "4e", 0.4086, 0.0632, 0.2626]], "relaxed_in": "r²SCAN+rVV10", "starting_structure": "a calculated one from the Alexandria database"}, "values": {"band_gap_eV": 5.83, "gap_type": "indirect", "valence_top_at": "zone-boundary point k = (0, 0.5, 0.5)", "conduction_bottom_at": "Γ", "least_direct_gap_eV": 5.88, "least_direct_gap_at": "Γ", "band_gap_with_spin_orbit_eV": 5.73, "gap_type_with_spin_orbit": "direct", "valence_top_with_spin_orbit_at": "Γ", "least_direct_gap_with_spin_orbit_eV": 5.73}, "ground_state": {"method": "r²SCAN+rVV10", "program": "dft", "energy_above_hull_meV_per_atom": 47, "band_gap_eV": 4.63, "magnetic_order": "none"}, "notes_on_the_results": {"notes": ["The remaining notes are on the crystal's structure and ground state.", "Another structure of this formula, one from the Materials Project in space group P2_1/c too but with its atoms arranged differently, lies 11 meV per atom below the crystal."], "on_the_method": {"known_error": "In our tests on ten ionic halides to which it gave 4 to 6 eV, HSE06 was 1.1 to 2.6 eV narrower than the measured band gap."}}, "run_times": {"this_property": ["HSE06 single point with band energies, 2 runs (20 atoms): 25 s (8 k-points, bands at 6 k-points) and 26 s (6 k-points, bands at 8 k-points) on 32 vCPUs (Intel Xeon).", "r²SCAN+SOC single point with band energies (20 atoms, 12 k-points, with a search for the band edges over many further k-points): 29 s on 16 vCPUs (Intel Xeon).", "HSE06+SOC single point with band energies (20 atoms, 6 k-points, bands at 1 k-point): 85 s on 32 vCPUs (Intel Xeon).", "r²SCAN single point (20 atoms, 12 k-points): 17 s on 4 vCPUs (Intel Xeon).", "r²SCAN single point (20 atoms, 60 k-points): 10 s on 16 vCPUs (Intel Xeon).", "r²SCAN single point with band energies, 2 runs (20 atoms, 12 k-points, bands at 57 k-points): 28 to 44 s each on 16 vCPUs (Intel Xeon).", "Together these used 1.7 vCPU-hours."]}}